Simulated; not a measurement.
{"formula": "NiPd2Cu3", "space_group": "P4/mmm", "property": "orbital make-up of the electronic states", "method": {"name": "r²SCAN, with Löwdin's projections of the states", "program": "our DFT code", "known_error": "In our tests on 61 crystals, our DFT code and VASP agreed within 0.05 eV on a centre and 1 point on a share nine times in ten, but another choice of orbitals often changes a share by 10 to 60% of itself, and typically moves a centre by 0.1 eV, or by 0.3 for an early metal's d and 0.7 for a metal's p."}, "notes": ["Our DFT code projects the states on free atoms' orbitals, made orthogonal by Löwdin's method, and our own script averages over energy, so counts and shares are approximate.", "A shell's centre is the mean energy of the middle 80% of its filled states, over all its element's atoms, and its marks are the means around their 10% and 90% points. Its count includes its share of the bonds, so a formally empty shell has one too.", "Energies are from the Fermi level, and states are counted down to −12 eV. A shell may have gaps between its marks, so its centre is a mean and needn't be a level. Weight in a distant band can pull a mark far out, and the centre too.", "Densities of states are of both spins, and are converged to about 5%, except beside narrow peaks and in dips. Those at the Fermi level are averaged over about 0.1 eV, so beside a steep edge they take in its tail.", "The rest of the states lies in shells that aren't named, such as most elements' outer s, or in no orbital, as between the atoms. Most metals' empty p shells aren't projected on, so their neighbours' counts and shares take in part of that weight.", "The remaining notes are on the crystal's structure and ground state.", "r²SCAN can give a metal moments that are too large, or that the real one lacks, and can choose the wrong order."], "caution": "The crystal's structure or ground state is in some doubt; see the notes after the results.", "structure": {"cell": {"a": 2.923, "c": 8.776}, "sites": [["Ni", "1a", 0, 0, 0], ["Pd", "2g", 0, 0, 0.3233], ["Cu", "1d", 0.5, 0.5, 0.5], ["Cu", "2h", 0.5, 0.5, 0.1476]], "relaxed_in": "r²SCAN", "starting_structure": "a calculated one from the Alexandria database"}, "values": {"filled_shells": {"Ni 3d": {"electrons_per_atom": 8.9, "centre_eV": -1.66, "lower_mark_eV": -3.8, "upper_mark_eV": -0.4}, "Pd 4d": {"electrons_per_atom": 9.5, "centre_eV": -2.61, "lower_mark_eV": -4.6, "upper_mark_eV": -0.7}, "Cu 3d": {"electrons_per_atom": 9.8, "centre_eV": -2.39, "lower_mark_eV": -4.0, "upper_mark_eV": -1.0}}, "states_at_the_fermi_level_per_eV_per_atom": 0.47, "mean_states_per_eV_per_atom_in_ranges_from_the_fermi_level": {"−1.5 to 0 eV": 2.17, "−0.3 to 0 eV": 0.85, "0 to 0.3 eV": 0.48, "0 to 1.5 eV": 0.31}, "shares_at_the_fermi_level_percent": {"Ni 3d": 46, "Cu 3d": 19, "Pd 4d": 16, "the rest": 20}, "states_at_the_fermi_level_per_eV_per_atom_of_its_element": {"Ni 3d": 1.28, "Pd 4d": 0.22, "Cu 3d": 0.18}}, "ground_state": {"method": "r²SCAN", "program": "our DFT code", "energy_above_hull_meV_per_atom": 57, "magnetic_order": "antiferromagnetic", "kind_of_order_is_decided_in_this_method": false}, "notes_on_the_results": {"notes": ["Within 1.5 eV of the Fermi level the density of states, per eV and atom and averaged over about 0.1 eV, is highest (3.86) at −1.35 eV. It stays above half of that from −1.83 to −0.48 eV, which reaches beyond those 1.5 eV. Within 1.5 eV of the Fermi level it is lowest (0.23) at +0.55 eV.", "The remaining notes are on the crystal's structure and ground state.", "The magnetic order is undecided, since the lowest states are too close to rank with confidence."]}, "run_times": {"this_property": ["Our DFT code, r²SCAN single point with density of states (12 atoms, 432 k-points, 1,936-point k-mesh for the density of states, spin-polarised): 72 s on 16 vCPUs (AMD EPYC)."]}}